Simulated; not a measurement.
{"formula": "SrIr2Al5", "space_group": "Immm", "property": "electric field gradients and quadrupole couplings", "method": {"name": "r²SCAN", "program": "dft", "known_error": "These runs use's own PAW data, which differ from the ground state's."}, "notes": ["The gradients are for atoms at rest. Vzz is the tensor's principal value of largest size. A coupling is the size of eQVzz/h, for the isotope's tabulated quadrupole moment Q (Stone, IAEA, INDC(NDS)-0833, 2021). A site's number counts its element's sites in the structure's order.", "Spin–orbit coupling is left out, which can move the gradients at and beside Ir. In our tests it moved some heavy elements' by next to nothing, and Bi's in Bi₂Se₃ by over half."], "caution": "Some of these results are doubtful; see the notes after them.", "values": {"sites": {"Sr": {"Vzz_1e21_V_per_m2": 7.69, "asymmetry": 0.21, "isotope": "87Sr", "quadrupole_coupling_size_MHz": 56.7, "highest_NQR_line_MHz": 9.42}, "Ir": {"Vzz_1e21_V_per_m2": 4.03, "asymmetry": 0.66, "Vzz_axis": "along a", "isotope": "191Ir", "quadrupole_coupling_size_MHz": 79.4, "highest_NQR_line_MHz": 42.5}, "Al1": {"Vzz_1e21_V_per_m2": -7.39, "asymmetry": 0.09, "isotope": "27Al", "quadrupole_coupling_size_MHz": 26.2, "highest_NQR_line_MHz": 7.85}, "Al2": {"Vzz_1e21_V_per_m2": 2.87, "asymmetry": 0.42, "isotope": "27Al", "quadrupole_coupling_size_MHz": 10.2, "highest_NQR_line_MHz": 2.96}}}, "structure": {"cell": {"a": 4.077, "b": 7.322, "c": 10.187}, "sites": [["Sr", "2a", 0, 0, 0], ["Ir", "4j", 0.5, 0, 0.2679], ["Al", "2d", 0.5, 0, 0.5], ["Al", "8l", 0, 0.1897, 0.3351]], "relaxed_in": "r²SCAN", "starting_structure": "a calculated one from the Alexandria database"}, "ground_state": {"method": "r²SCAN", "program": "dft", "energy_above_hull_meV_per_atom": 31, "magnetic_order": "none"}, "notes_on_the_results": {"notes": ["At Ir, a coarser mesh of k-points changes the gradient by 8%.", "By Löwdin's projections in the DFT code, Ir's d orbitals hold 8.26 electrons, and dxy + dx²−y² − (dxz + dyz)/2 − dz² is −0.02, with z along the axis of Vzz. These counts move charge from anions to cations, so they compare only between sites with like neighbours, and to about 0.03 electron. A positive imbalance makes Vzz more positive, but uneven p orbitals, which aren't counted, often outweigh it.", "The gradient at Ir is less sure than the known error says.", "At Sr, Al1 and Al2, a coarser mesh of k-points may change the gradient by up to a quarter, or by 0.04 × 10²¹ V/m² where it is small."]}, "run_times": {"this_property": ["r²SCAN single point with electric field gradients (8 atoms, 2,560 k-points): 1.7 min on 4 vCPUs (Intel Xeon).", "r²SCAN single point with electric field gradients on a coarser k-mesh as a check (8 atoms, 1,536 k-points): 67 s on 4 vCPUs (Intel Xeon).", "r²SCAN single point (8 atoms, 576 k-points): 18 s on 4 vCPUs (AMD EPYC).", "Together these used 12 vCPU-minutes."]}}